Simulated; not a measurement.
{"formula": "NaSr3Cl7", "space_group": "Cmcm", "property": "spin–orbit splittings at the band edges", "method": {"name": "r²SCAN with spin–orbit coupling", "program": "dft", "known_error": "In our tests on 11 semiconductors with no atom heavier than tellurium, r²SCAN's split-off energies were typically 5% under the measured ones (in Carrier and Wei, arXiv:cond-mat/0403409), while its gaps are usually too narrow, and its spin splittings have had only one test against measurement (Sakano et al., arXiv:1205.3005)."}, "notes": ["The bands, and so the gap, were made self-consistent with spin–orbit coupling, with no atom moved.", "The crystal has an inversion, which with time reversal keeps every level twofold, so no band's spins are split.", "The remaining notes are on the crystal's structure and ground state.", "The gap of a halide in r²SCAN+rVV10 is typically 25 to 35% too narrow, by our tests."], "values": {"r²SCAN_gap_without_the_coupling_eV": 5.35, "r²SCAN_gap_with_the_coupling_eV": 5.35, "valence_top_at": "Γ", "conduction_bottom_at": "Γ", "valence_spin_splitting_meV": 0, "valence_spin_splitting_coefficient_α_eV_Å": 0, "conduction_spin_splitting_meV": 0, "conduction_spin_splitting_coefficient_α_eV_Å": 0}, "structure": {"cell": {"a": 9.824, "b": 13.552, "c": 9.5}, "sites": [["Na", "4a", 0, 0, 0], ["Sr", "4b", 0, 0.5, 0], ["Sr", "8g", 0.2255, 0.2286, 0.25], ["Cl", "4c", 0, 0.0922, 0.25], ["Cl", "4c", 0, 0.3688, 0.25], ["Cl", "4c", 0, 0.6371, 0.25], ["Cl", "16h", 0.2334, 0.1239, 0.5266]], "relaxed_in": "r²SCAN+rVV10", "starting_structure": "a calculated one from the Alexandria database"}, "ground_state": {"method": "r²SCAN+rVV10", "program": "dft", "energy_above_hull_meV_per_atom": 63, "magnetic_order": "none"}, "notes_on_the_results": {"notes": ["Without the coupling, neither edge is a threefold level that lies clear of the other bands, so no split-off energy is given."]}, "run_times": {"this_property": ["r²SCAN single point, 2 runs (22 atoms): 13 s (16 k-points) and 27 s (60 k-points) on 4 vCPUs (Intel Xeon).", "r²SCAN single point with band energies, 2 runs (22 atoms, 16 k-points): 5 s (bands at 15 k-points) and 17 s (bands at 46 k-points) on 16 vCPUs.", "r²SCAN+SOC single point with band energies (22 atoms, 16 k-points, with a search for the band edges over many further k-points): 22 s on 16 vCPUs (AMD EPYC).", "Together these used 14 vCPU-minutes."]}}